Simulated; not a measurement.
{"material": "Pm-3m Ni₃Si(111) on I4/mmm In(101)", "family": "joints between two conductors", "design": {"substrate": "In", "film": "Ni3Si", "fit": 1}, "method": "One abrupt interface between two stoichiometric slabs in vacuum, at 0 K, with the film strained to the substrate. Indices are on the axes of each space group's standard setting. Each crystal was relaxed beforehand in r²SCAN+rVV10 in VASP. The learned potential PET-MAD ranked its faces and endings, and with D3 chose the arrangement, and but for magnetic metals and some other magnets set the film's thinning and inner displacements and each slab's far face, which DFT holds as they are. r²SCAN+rVV10 in our DFT code (PAW, 480 eV, dipole correction) relaxed up to 6 Å on each side of the interface, and the same atoms of each slab alone, for up to three pairs of endings. The values are those of the pair with the highest work of separation less the cost of its two cuts, which is the potential's less what the bare slabs gain in DFT.", "check_against_measurements": {"summary": "The works were compared with published values for 30 pairs. The 6 pairs of solid elements, whose values rest on estimated surface energies, were 0.27 J/m² off (root mean square), but the 24 of a metal on a carbide, nitride or boride, mostly measured as liquid drops and then raised by 28% (the median by which the solid metals' calculated surface energies exceed their liquids' measured surface tensions), were 1.3 J/m² too high on average, and their differences hardly beat predicting none (1.15 against 1.26 J/m²). The work functions of 41 faces, nearly all of elements, were 0.31 eV off, and 0.11 eV too low on average. Works between other compounds, and the distance, are unchecked. About a fifth of the library was added after this comparison: most of its magnets, ordered alloys and semimetals, every crystal of over 24 atoms, and those with Pr, Nd or a noble gas.", "properties": {"work of separation": {"bar": "missed, with an error in a change of 1.18 J/m², against a bar of 0.45 and 1.44 for predicting no change", "least_change_taken_as_resolved": "1.45 J/m²"}, "contact potential": {"bar": "missed, with an error in a change of 0.41 eV, against a bar of 0.30 and 0.82 for predicting no change", "least_change_taken_as_resolved": "0.45 eV"}}}, "warnings": ["Nothing tests how far the two crystals would react in time, or whether this interface could be grown. Other faces, endings or oxygen contents can give very different values."], "caution": "Some of these results are doubtful; see the notes after them.", "substrate": {"formula": "In", "space_group": "I4/mmm", "face": "(101)", "cells_in_the_ending": 1, "outer_planes_before_relaxing": "In, In at 2.7 Å", "bare_work_function_eV": 3.97}, "film": {"formula": "Ni3Si", "space_group": "Pm-3m", "face": "(111)", "cells_in_the_ending": 1, "outer_planes_before_relaxing": "Ni₃Si, Ni₃Si at 2.0 Å", "on_the_relaxed_bare_face": "each element's outermost atom lies at a depth of 0.0 Å for Ni and 0.0 Å for Si", "note": "The lattice lengths are the unstrained crystal's, and the bare levels the strained film's.", "bare_work_function_eV": 5.09}, "fit": "4 cells of Ni₃Si(111) on 9 of In(101), with [1-10] along [010], in 85.8 Å² and 141 atoms; the film is strained by +2.1% and +1.4% in the plane and −0.9% along its normal", "values": {"work_of_separation_J_per_m2": 2.3, "shortest_distance_across_A": 2.47, "contact_potential_eV": 1.12}, "standard_errors": {}, "definitions": {"work_of_separation_J_per_m2": "The energy to part the interface into two relaxed slabs, with the film still strained.", "shortest_distance_across_A": "The shortest distance between an atom of the substrate and one of the film.", "contact_potential_eV": "The film's work function less the substrate's, on the bare faces that join."}, "search": ["the learned potential PET-MAD, with D3's dispersion, relaxed 32 placings, and has a work of separation of 2.34 J/m² for this one", "Ni₃Si ends, before relaxing and in one cell of its face, in Ni₃Si, Ni₃Si at 2.0 Å"], "other_endings": [], "bonding": "shortest distance across 2.47 Å (Ni–In, the film's atom first); contacts within 1.17 times their covalent radii and 0.7 Å of both atoms' shortest: Ni–In 24.5 per nm² at 2.47–2.90 Å, Si–In 3.5 per nm² at 2.79–2.84 Å", "structure": {"cell_A": [[9.921, 0.0, 0.0], [4.96, 8.646, 0.0], [0.0, 0.0, 35.84]], "symbols": "In In In In In In In In In In In In In In In In In In In In In In In In In In In In In In In In In In In In In In In In In In In In In Ni Ni Ni Si Ni Ni Ni Si Ni Ni Ni Si Ni Ni Ni Si Ni Ni Ni Si Ni Ni Ni Si Ni Ni Ni Si Ni Ni Ni Si Ni Ni Ni Si Ni Ni Ni Si Ni Ni Ni Si Ni Ni Ni Si Ni Ni Ni Si Ni Ni Ni Si Ni Ni Ni Si Ni Ni Ni Si Ni Ni Ni Si Ni Ni Ni Si Ni Ni Ni Si Ni Ni Ni Si Ni Ni Ni Si Ni Ni Ni Si Ni Ni Ni Si Ni Ni Ni Si", "substrate_atoms": 45, "positions_from_the_learned_potential_A": [[1.65, 1.05, 6.56], [3.31, 0.06, 9.27], [3.31, 1.97, 11.9], [1.7, 0.92, 14.7], [14.53, 8.34, 17.11], [3.31, 3.93, 6.56], [4.96, 2.95, 9.27], [4.96, 4.85, 11.9], [3.34, 3.77, 14.65], [11.16, 2.7, 17.21], [4.96, 6.81, 6.56], [6.61, 5.83, 9.27], [6.61, 7.73, 11.9], [5.0, 6.7, 14.46], [12.96, 5.61, 17.12], [4.96, 1.05, 6.56], [6.61, 0.06, 9.27], [6.61, 1.97, 11.9], [4.97, 0.93, 14.66], [7.97, 8.15, 17.22], [6.61, 3.93, 6.56], [8.27, 2.95, 9.27], [8.27, 4.85, 11.9], [6.67, 3.84, 14.55], [4.84, 2.69, 17.22], [8.27, 6.81, 6.56], [9.92, 5.83, 9.27], [9.92, 7.73, 11.9], [8.32, 6.7, 14.53], [6.26, 5.52, 17.13], [8.27, 1.05, 6.56], [9.92, 0.06, 9.27], [9.92, 1.97, 11.9], [8.31, 0.97, 14.46], [11.42, 8.37, 17.13], [9.92, 3.93, 6.56], [11.57, 2.95, 9.27], [11.57, 4.85, 11.9], [9.97, 3.84, 14.53], [8.02, 2.58, 17.11], [11.57, 6.81, 6.56], [13.23, 5.83, 9.27], [13.23, 7.73, 11.9], [11.62, 6.71, 14.47], [9.77, 5.56, 17.13], [6.75, 3.8, 29.28], [4.31, 3.8, 29.28], [5.53, 1.67, 29.28], [3.04, 1.65, 29.27], [1.8, 0.92, 27.32], [4.28, 0.92, 27.33], [3.04, 3.09, 27.32], [5.53, 3.08, 27.36], [4.29, 2.36, 25.38], [1.8, 2.36, 25.37], [5.52, 4.52, 25.38], [3.05, 4.52, 25.36], [6.77, 3.8, 23.39], [4.29, 3.81, 23.42], [5.55, 1.64, 23.42], [3.05, 1.64, 23.47], [1.81, 0.92, 21.53], [4.27, 0.92, 21.54], [3.04, 3.06, 21.54], [5.55, 3.08, 21.42], [4.28, 2.34, 19.59], [1.82, 2.34, 19.58], [5.53, 4.48, 19.4], [3.05, 4.44, 19.63], [11.71, 3.8, 29.28], [9.27, 3.8, 29.28], [10.49, 1.67, 29.28], [8.0, 1.65, 29.27], [6.76, 0.92, 27.32], [9.24, 0.92, 27.33], [8.0, 3.09, 27.32], [10.49, 3.08, 27.36], [9.25, 2.36, 25.38], [6.76, 2.36, 25.37], [10.48, 4.52, 25.38], [8.01, 4.52, 25.36], [11.71, 3.82, 23.42], [9.24, 3.79, 23.39], [10.47, 1.64, 23.42], [8.01, 1.63, 23.42], [6.78, 0.91, 21.41], [9.23, 0.92, 21.42], [8.0, 3.06, 21.42], [10.47, 3.09, 21.41], [9.27, 2.35, 19.39], [6.75, 2.33, 19.38], [10.51, 4.5, 19.39], [8.01, 4.51, 19.55], [9.23, 8.12, 29.28], [6.79, 8.12, 29.28], [8.01, 5.99, 29.28], [5.52, 5.97, 29.27], [4.28, 5.25, 27.32], [6.76, 5.24, 27.33], [5.52, 7.41, 27.32], [8.01, 7.41, 27.36], [6.77, 6.68, 25.38], [4.28, 6.68, 25.37], [3.04, 0.19, 25.38], [0.57, 0.2, 25.36], [9.26, 8.1, 23.42], [6.76, 8.09, 23.41], [8.01, 5.95, 23.4], [5.52, 5.96, 23.42], [4.3, 5.24, 21.42], [6.76, 5.25, 21.42], [5.51, 7.38, 21.41], [8.0, 7.38, 21.42], [6.76, 6.7, 19.39], [4.28, 6.63, 19.32], [3.05, 0.2, 19.58], [0.62, 0.23, 19.62], [14.19, 8.12, 29.28], [11.75, 8.12, 29.28], [12.97, 5.99, 29.28], [10.48, 5.97, 29.27], [9.24, 5.25, 27.32], [11.72, 5.24, 27.33], [10.49, 7.41, 27.32], [12.97, 7.41, 27.36], [11.73, 6.68, 25.38], [9.24, 6.68, 25.37], [8.0, 0.19, 25.38], [5.53, 0.2, 25.36], [14.2, 8.12, 23.38], [11.73, 8.11, 23.38], [12.97, 5.97, 23.38], [10.49, 5.96, 23.42], [9.26, 5.23, 21.42], [11.72, 5.26, 21.41], [10.48, 7.38, 21.42], [12.97, 7.39, 21.31], [11.69, 6.69, 19.32], [9.22, 6.68, 19.41], [8.03, 0.19, 19.34], [5.46, 0.22, 19.63]], "relaxed_positions_A": [[1.65, 1.05, 6.56], [3.31, 0.06, 9.27], [3.31, 1.97, 11.9], [1.7, 0.94, 14.72], [14.57, 8.35, 17.13], [3.31, 3.93, 6.56], [4.96, 2.95, 9.27], [4.96, 4.85, 11.9], [3.35, 3.79, 14.65], [11.16, 2.75, 17.25], [4.96, 6.81, 6.56], [6.61, 5.83, 9.27], [6.61, 7.73, 11.9], [5.0, 6.69, 14.44], [12.98, 5.65, 17.14], [4.96, 1.05, 6.56], [6.61, 0.06, 9.27], [6.61, 1.97, 11.9], [4.98, 0.95, 14.65], [8.02, 8.13, 17.26], [6.61, 3.93, 6.56], [8.27, 2.95, 9.27], [8.27, 4.85, 11.9], [6.67, 3.85, 14.55], [4.88, 2.71, 17.25], [8.27, 6.81, 6.56], [9.92, 5.83, 9.27], [9.92, 7.73, 11.9], [8.31, 6.71, 14.53], [6.25, 5.54, 17.15], [8.27, 1.05, 6.56], [9.92, 0.06, 9.27], [9.92, 1.97, 11.9], [8.3, 0.97, 14.44], [11.45, 8.39, 17.14], [9.92, 3.93, 6.56], [11.57, 2.95, 9.27], [11.57, 4.85, 11.9], [9.97, 3.83, 14.54], [8.03, 2.56, 17.13], [11.57, 6.81, 6.56], [13.23, 5.83, 9.27], [13.23, 7.73, 11.9], [11.61, 6.71, 14.44], [9.8, 5.58, 17.15], [6.75, 3.8, 29.35], [4.31, 3.8, 29.35], [5.53, 1.67, 29.35], [3.04, 1.65, 29.34], [1.8, 0.93, 27.4], [4.28, 0.92, 27.4], [3.04, 3.09, 27.39], [5.53, 3.09, 27.43], [4.29, 2.36, 25.45], [1.8, 2.36, 25.44], [5.52, 4.52, 25.45], [3.05, 4.52, 25.43], [6.77, 3.81, 23.45], [4.3, 3.81, 23.48], [5.56, 1.65, 23.47], [3.05, 1.64, 23.54], [1.82, 0.92, 21.59], [4.28, 0.92, 21.59], [3.04, 3.06, 21.59], [5.55, 3.08, 21.48], [4.28, 2.35, 19.63], [1.83, 2.35, 19.62], [5.53, 4.49, 19.44], [3.06, 4.45, 19.71], [11.71, 3.8, 29.35], [9.27, 3.8, 29.35], [10.49, 1.67, 29.35], [8.0, 1.65, 29.34], [6.76, 0.93, 27.4], [9.24, 0.92, 27.4], [8.01, 3.09, 27.39], [10.49, 3.09, 27.43], [9.25, 2.36, 25.45], [6.76, 2.36, 25.44], [10.48, 4.52, 25.45], [8.01, 4.52, 25.43], [11.71, 3.82, 23.47], [9.24, 3.79, 23.45], [10.47, 1.65, 23.47], [8.01, 1.64, 23.5], [6.79, 0.91, 21.47], [9.23, 0.93, 21.48], [8.0, 3.06, 21.47], [10.47, 3.09, 21.47], [9.27, 2.37, 19.43], [6.75, 2.33, 19.42], [10.52, 4.51, 19.44], [8.02, 4.52, 19.66], [9.23, 8.12, 29.35], [6.79, 8.12, 29.35], [8.01, 5.99, 29.35], [5.52, 5.97, 29.34], [4.28, 5.25, 27.4], [6.76, 5.25, 27.4], [5.52, 7.41, 27.39], [8.01, 7.41, 27.43], [6.77, 6.68, 25.45], [4.28, 6.69, 25.44], [3.04, 0.2, 25.45], [0.57, 0.2, 25.43], [9.25, 8.1, 23.48], [6.76, 8.09, 23.47], [8.01, 5.96, 23.45], [5.53, 5.96, 23.5], [4.31, 5.25, 21.48], [6.76, 5.26, 21.48], [5.51, 7.38, 21.47], [8.01, 7.38, 21.47], [6.77, 6.71, 19.43], [4.28, 6.64, 19.37], [3.05, 0.22, 19.62], [0.63, 0.24, 19.71], [14.19, 8.12, 29.35], [11.75, 8.12, 29.35], [12.97, 5.99, 29.35], [10.48, 5.97, 29.34], [9.24, 5.25, 27.4], [11.72, 5.25, 27.4], [10.49, 7.41, 27.39], [12.97, 7.41, 27.43], [11.73, 6.68, 25.45], [9.24, 6.69, 25.44], [8.0, 0.2, 25.45], [5.53, 0.2, 25.43], [14.2, 8.12, 23.44], [11.74, 8.12, 23.44], [12.97, 5.97, 23.44], [10.49, 5.96, 23.51], [9.27, 5.24, 21.49], [11.72, 5.26, 21.48], [10.49, 7.38, 21.49], [12.97, 7.4, 21.37], [11.7, 6.7, 19.38], [9.23, 6.68, 19.45], [8.04, 0.2, 19.37], [5.47, 0.22, 19.71]], "largest_force_eV_per_A": 0.018}, "notes_on_the_results": {"warnings": ["The calculated cell of In differs in shape from its measured one by over 5%, so the fit and the strains may not be the real crystal's."]}, "run_times": ["structure search with the learned potential PET-MAD and D3 (141 atoms): 148 s on 16 vCPUs (AMD EPYC).", "r²SCAN+rVV10 relaxation of a slab in our DFT code, 3 runs (45 to 141 atoms): 53 to 435 s each on 16 vCPUs (AMD EPYC).", "r²SCAN+rVV10 single point of a slab in our DFT code, 3 runs (45 to 141 atoms): 60 to 336 s each on 16 vCPUs (AMD EPYC)."]}